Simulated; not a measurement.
{"formula": "PdIrTe6", "space_group": "R-3", "property": "relaxed structure and formation energy", "method": {"name": "r²SCAN+rVV10", "program": "dft"}, "notes": ["A learned potential took the relaxation's first steps, and DFT finished it. No distortion of lower symmetry was looked for, except any that an order of spins or orbitals brings, so the crystal may be unstable against one.", "The values with spin–orbit coupling rest on a further run, with no atom moved. All the others leave it out.", "The hull is built from a list of measured and predicted phases of these elements, in the same method. Most of those were relaxed by a learned potential and then loosely by DFT, which in a few left the potential's cell as it was.", "In our tests the cohesive energies of 22 transition metals missed by 0.4 eV per atom on average, and a compound carries its elements' errors in proportion.", "The states at the Fermi level are averaged over about 0.1 eV.", "The formation energy is relative to fcc Pd (ferromagnetic in r²SCAN+rVV10, unlike the real metal; the moments lower that metal by about 10 meV per Pd atom), fcc Ir and trigonal Te.", "Our list of phases has no other structure of this formula, so none was compared."], "structure": {"cell": {"a": 6.596, "c": 16.089}, "sites": [["Pd", "3a", 0, 0, 0], ["Ir", "3b", 0, 0, 0.5], ["Te", "18f", 0.0082, 0.3044, 0.2507]], "relaxed_in": "r²SCAN+rVV10", "before_relaxation": {"source": "a calculated one from the Alexandria database", "space_group": "R-3", "cell": {"a": 6.65, "c": 16.249}, "sites": [["Pd", "3a", 0, 0, 0], ["Ir", "3b", 0, 0, 0.5], ["Te", "18f", 0.0096, 0.3043, 0.251]]}}, "values": {"formation_energy_eV_per_atom": -0.186, "energy_above_hull_meV_per_atom": 87, "cohesive_energy_eV_per_atom": 3.57, "band_gap_eV": 0.0, "states_at_fermi_level_per_eV_per_atom": 0.49, "unenhanced_sommerfeld_coefficient_mJ_per_K2_per_mol_of_atoms": 1.16, "density_g_per_cm3": 8.74, "volume_Å3_per_atom": 25.26, "magnetic_order": "none", "formation_energy_with_spin_orbit_eV_per_atom": -0.184, "band_gap_with_spin_orbit_eV": 0.0, "states_at_fermi_level_with_spin_orbit_per_eV_per_atom": 0.48, "dimensions_of_bonding": 3, "is_polar": false, "nearest_neighbours_Å": {"Ir–Te": 2.65, "Pd–Te": 2.7}, "neighbours": {"Pd": "6 Te at 2.70 Å [PdTe₆ octahedron, angles 82 to 98°]", "Ir": "6 Te at 2.65 Å [IrTe₆ octahedron, angles 84 to 96°]", "Te": "1 Ir at 2.65 Å and 1 Pd at 2.70 Å (Ir–Te–Pd 121°)"}, "lowest_mixture_of_other_formulas": [{"formula": "IrTe3", "space_group": "P2_1/c", "share_of_atoms": 0.5, "formation_energy_eV_per_atom": -0.284, "structure_is_by_analogy": true}, {"formula": "PdTe2", "space_group": "P-3m1", "share_of_atoms": 0.375, "formation_energy_eV_per_atom": -0.349, "structure_is_from": "the Materials Project"}, {"formula": "Te", "share_of_atoms": 0.125}], "energy_above_that_mixture_meV_per_atom": 87}, "notes_on_the_results": {"notes": ["Through its 6 Te, Pd shares corners with 6 Ir. Through its 6 Te, Ir shares corners with 6 Pd.", "No lower state came from starting with parallel spins."], "on_the_method": {"known_error": "On compounds with a large volume per atom in our tests, it missed measured formation enthalpies by 0.06 eV per atom and volumes by 1.7% on average. Its competing phases and elements may have used any of our builds. Put on one zero, their energies agreed within 0.13 meV per atom in nine of ten, but about one magnetic run in fifty ended in another state."}}, "run_times": {"relaxation_and_ground_state": ["The learned potential PET-MAD, first guess at the structure, which DFT may not use (8 atoms): 17 s on 4 vCPUs (AMD EPYC).", "r²SCAN+rVV10 single point, 4 runs (8 atoms): from 9 s (162 k-points, light settings) to 16 s (162 k-points, spin-polarised, light settings) on 4 vCPUs (AMD EPYC), summing to 49 s.", "r²SCAN+rVV10 single point (8 atoms, 432 k-points): 8 s on 16 vCPUs (AMD EPYC).", "r²SCAN+rVV10 relaxation (8 atoms, 6×6×6 k-mesh, 7 steps): 14 s on 16 vCPUs (AMD EPYC).", "r²SCAN+rVV10 single point with band energies (8 atoms, 6×6×6 k-mesh, bands at 172 k-points): 12 s on 16 vCPUs (AMD EPYC).", "r²SCAN+rVV10 single point with density of states (8 atoms, 98 k-points, 784-point k-mesh for the density of states): 12 s on 16 vCPUs (AMD EPYC).", "r²SCAN+rVV10+SOC single point with density of states (8 atoms, 98 k-points, 784-point k-mesh for the density of states): 23 s on 16 vCPUs (AMD EPYC).", "Together these used 23 vCPU-minutes."]}}